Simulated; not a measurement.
{"material": "amorphous Hf₅₃Si₄₇ oxide", "nominal_atomic_percent": {"Hf": 17.67, "O": 66.67, "Si": 15.67}, "how_its_cells_were_made": "The learned potential PET-MAD-S 1.6 cooled 6 melts of about 102 atoms (starting temperature 4100 to 4500 K) at 91 to 99 K/ps, with its pressure corrected to DFT's, to 45% of their starting temperature, and then to 300 K in a few ps. VASP, in r²SCAN+rVV10 without spin, then relaxed each glass's atoms and volume at 0 K. Springs kept the hot anions from pairing. So fast a quench leaves more disorder than a real glass has, and the composition may really crystallise or unmix.", "cell": "Number 4 of 6. One cell's values scatter about the glass's.", "atoms_in_the_cell": {"Hf": 18, "O": 68, "Si": 16}, "structure": {"method": "A learned potential's quench, last relaxed in r²SCAN+rVV10 by our DFT code.", "cubic_cell_side_angstrom": 11.078, "positions_angstrom": {"Hf": [[10.1, 3.55, 6.71], [1.3, 1.92, 1.94], [0.09, 0.46, 6.97], [3.39, 0.54, 4.87], [5.03, 0.77, 8.42], [6.38, 3.11, 0.29], [10.79, 4.49, 3.45], [4.12, 8.91, 10.75], [4.79, 3.01, 3.4], [9.67, 0.76, 4.03], [2.48, 2.89, 6.8], [6.36, 9.37, 4.43], [4.88, 6.28, 4.17], [2.96, 9.16, 7.6], [8.56, 7.48, 2.94], [2.44, 5.64, 1.85], [9.01, 4.6, 9.91], [0.47, 6.36, 6.97]], "O": [[6.93, 1.31, 8.49], [3.99, 5.9, 5.83], [5.92, 4.6, 4.64], [10.83, 9.45, 9.83], [9.24, 7.78, 4.79], [10.6, 2.57, 3.43], [2.37, 9.64, 3.27], [8.4, 9.08, 9.09], [0.46, 0.26, 3.01], [10.48, 5.0, 8.08], [0.71, 7.8, 5.54], [0.62, 7.27, 10.96], [8.97, 5.18, 2.88], [2.25, 7.21, 7.68], [10.88, 8.82, 3.24], [10.48, 10.23, 5.34], [0.43, 6.16, 2.23], [4.43, 10.53, 0.78], [4.8, 8.45, 3.44], [10.83, 1.66, 0.71], [0.98, 9.67, 1.01], [8.36, 2.43, 0.12], [4.14, 5.35, 8.68], [8.98, 10.98, 10.88], [6.95, 3.84, 9.49], [5.35, 0.85, 6.39], [4.93, 7.15, 10.44], [2.2, 4.88, 7.12], [0.59, 2.46, 7.49], [4.04, 4.76, 2.83], [8.9, 3.09, 8.27], [6.24, 7.37, 5.25], [0.07, 4.88, 5.38], [1.39, 10.26, 7.67], [8.81, 0.85, 2.26], [10.43, 4.96, 0.19], [7.72, 4.91, 0.52], [2.83, 5.6, 11.04], [4.64, 7.59, 7.47], [5.09, 1.96, 1.66], [6.67, 2.35, 4.6], [7.58, 9.12, 2.96], [2.33, 8.9, 9.93], [7.34, 7.19, 7.62], [9.83, 1.68, 5.8], [6.53, 3.44, 6.98], [5.39, 0.13, 4.06], [1.47, 3.91, 2.38], [2.66, 1.49, 0.53], [8.53, 4.12, 5.46], [1.76, 1.17, 5.76], [6.63, 3.68, 2.34], [4.39, 10.01, 8.91], [8.73, 6.46, 9.59], [3.21, 7.99, 1.31], [5.04, 4.5, 0.01], [9.42, 7.37, 1.19], [6.79, 6.37, 2.69], [2.88, 6.91, 3.5], [7.75, 0.02, 4.93], [5.11, 1.54, 10.38], [10.06, 7.58, 7.59], [3.54, 1.98, 8.1], [3.86, 2.65, 5.23], [3.48, 9.86, 5.86], [6.37, 9.44, 6.5], [9.78, 0.18, 8.33], [3.03, 1.55, 3.14]], "Si": [[7.51, 5.01, 2.1], [3.48, 6.08, 7.37], [10.6, 8.64, 4.9], [9.45, 10.25, 9.53], [0.87, 9.84, 2.59], [4.21, 1.05, 0.6], [6.99, 3.75, 5.47], [9.26, 1.22, 0.73], [6.13, 7.88, 6.84], [4.29, 5.65, 10.28], [0.89, 8.83, 10.7], [8.68, 7.6, 8.46], [7.3, 2.84, 8.28], [3.3, 8.36, 2.88], [10.66, 6.43, 0.8], [6.4, 0.86, 5.17]]}}, "density": {"method": "The volume that VASP's r²SCAN+rVV10 gave after the learned potential's quench.", "known_error": "It was 4% from the measured density (root mean square) in 45 oxide glasses and dense films.", "g_per_cm3": 5.8}, "thermal_conductivity": {"method": "Calculated by the harmonic theory of Allen and Feldman, in r²SCAN+rVV10 without spin, by our plane-wave PAW DFT code. That relaxed the cell's atoms again at its volume, to 0.003 eV/Å, and found its force constants by perturbation theory, at 500 eV and Γ. They were interpolated to 4×4×4 wavevectors, with the long-ranged forces of the Born charges. A mode's diffusivity sums its couplings to the others by the heat flux, and we gave that sum's delta function a Gaussian's standard deviation of 1.3 meV, which is four spacings of the lower half of the modes. The modes have Bose–Einstein statistics, and the structure is frozen at every temperature. Anharmonicity, the long free paths of sound waves, any electrons' heat and a film's interfaces are left out.", "known_error": "It usually reads low, and it failed its check on films. For about 55 bulk oxide glasses at room temperature, it gave a median 0.8 of the measured value, and 0.65 to 1.1 for eight in ten. About a quarter of those were measured as diffusivities, which we multiplied by our own heat capacities. For 19 oxide and nitride films the median was 0.8 too, but that range was 0.5 to 1.6, and it predicted the changes between one laboratory's films no better than assuming none. In–Zn and In–Ga–Zn oxides read 0.45 to 0.75, and no oxide of Hf or Zr could be checked. Other temperatures are nearly unchecked, and the cold values can be much lower still, as Si₃N₄'s was at 100 K.", "at_300_k_w_per_m_k": 0.61, "along_x_y_and_z_at_300_k_w_per_m_k": [0.57, 0.641, 0.618], "by_temperature_w_per_m_k": {"100 K": 0.317, "150 K": 0.427, "200 K": 0.507, "250 K": 0.565, "300 K": 0.61, "400 K": 0.67, "500 K": 0.707, "600 K": 0.731}}, "dielectric_response": {"method": "Perturbation theory in r²SCAN+rVV10 by our DFT code, on a shifted 2×2×2 mesh, with the ions' part from the harmonic modes at Γ. One soft mode can dominate that part in a cell.", "known_error": "These weren't themselves checked against measurements. In 356 oxide cells both constants were a median 2% above those of a method in VASP, whose static constant erred by about 25% against measured oxides. That one was 1.6 to 1.8 times too high for five of nine films with much La or Zr, and only 0.4 to 0.6 of the four highest measured constants, those of Nb₂O₅, SrTa₂O₆, LaLuO₃ and a bismuth borate.", "electronic_dielectric_constant": 3.19, "static_dielectric_constant": 12.1, "mean_born_charges_e": {"Hf": 4.61, "O": -2.04, "Si": 3.47}}, "run_times": ["r²SCAN+rVV10 relaxation, perturbation theory with a field and Allen–Feldman sums in our DFT code (102 atoms): 692 s on 16 vCPUs (AMD EPYC)."]}